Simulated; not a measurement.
{"formula": "KGdSeS", "space_group": "R3m", "property": "effective masses", "method": {"name": "r²SCAN+rVV10 without spin–orbit coupling or phonons, as the bare bands' conductivity masses, averaged over each edge's carriers at 300 K", "program": "The DFT code and BoltzTraP2 26.3.1", "known_error": "We have no test on magnets, whose masses depend strongly on the functional."}, "notes": ["A carrier's mass is the harmonic mean over directions.", "The distance to the next band is the least at one k-point, among the states within 0.1 eV of the edge.", "The masses are averaged over magnetic domains.", "Spin–orbit coupling on its heavy atoms can change the masses markedly.", "The moments are held in their order, which a real crystal may have lost at 300 K. Another order, even of nearly the same energy, can halve or double a heavy mass.", "The magnetic cell is 4 times as large as the crystal's primitive cell. That folds the bands, so the next band can be the same one, brought from another wavevector.", "The remaining notes are on the crystal's structure and ground state.", "The gap in r²SCAN+rVV10 is typically 20 to 30% too narrow, by our tests.", "r²SCAN+rVV10 can choose the wrong magnetic order, or give one to a crystal that really has none."], "structure": {"cell": {"a": 4.142, "c": 22.243}, "sites": [["K", "3a", 0, 0, 0], ["Gd", "3a", 0, 0, 0.4945], ["Se", "3a", 0, 0, 0.2343], ["S", "3a", 0, 0, 0.7625]], "relaxed_in": "r²SCAN+rVV10", "starting_structure": "a calculated one from the Open Quantum Materials Database"}, "values": {"electron_mass_mₑ": 0.7, "electron_masses_by_direction_mₑ": {"in the ab plane": 0.67, "along c": 0.79}, "electron_density_of_states_mass_mₑ": 1.6, "effective_density_of_conduction_states_at_300_K_per_cm3": 5.1e+19, "distance_to_the_next_conduction_band_of_its_spin_eV": 0.0, "hole_mass_mₑ": 0.9, "hole_masses_by_direction_mₑ": {"in the ab plane": 0.65, "along c": 3.8}, "hole_density_of_states_mass_mₑ": 1.7, "effective_density_of_valence_states_at_300_K_per_cm3": 5.6e+19, "distance_to_the_next_valence_band_of_its_spin_eV": 0.0}, "ground_state": {"method": "r²SCAN+rVV10", "program": "dft", "energy_above_hull_meV_per_atom": 4, "magnetic_order": "antiferromagnetic"}, "notes_on_the_results": {"notes": ["Two bands of one spin meet at the conduction bottom, to within 5 meV.", "Two bands of one spin meet at the valence top, to within 5 meV."]}, "run_times": {"this_property": ["r²SCAN+rVV10 single point with band energies, 6 runs (16 atoms, 128 k-points, spin-polarised): from 61 s (bands at 44 k-points) to 3.1 min (bands at 263 k-points) on 16 vCPUs (Intel Xeon), summing to 14 min.", "BoltzTraP2, band interpolation and Boltzmann transport (16 atoms, 16 bands, 816 irreducible k-points): 28 s on 4 vCPUs (AMD EPYC).", "Together these used 3.8 vCPU-hours."]}}